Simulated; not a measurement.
{"formula": "Ba2BiSbO6", "space_group": "C2/m", "property": "point defect", "of": {"defect": "O vacancy", "site": ["O", "4i", 0.2692, 0, 0.2141]}, "method": {"name": "r²SCAN supercell at one k-point, searched from several starting structures in PBEsol, corrected for its size, and set against HSE06's band edges", "program": "VASP 6.6.1, with our DFT code for the band edges and the permittivity, and pydefect 0.10.1 for the correction", "known_error": "Seven anion vacancies' levels were 0.6 eV from measured ones on average; formation energies were 0.5 eV off for Schottky and Frenkel pairs, nearly all in halides, and a like calculation of neutral oxygen vacancies was 0.8 eV off."}, "notes": ["The remaining notes are on the crystal's structure and ground state.", "With spin–orbit coupling a gap in r²SCAN is usually too narrow, so it needn't be nearer the real one than the gap without."], "caution": "Some of these results are doubtful; see the notes after them.", "values": {"host_band_gap_eV": 2.81, "stable_charges": [2, 0, -1, -2], "transition_levels": [{"charges": "+2/0", "above_valence_band_eV": 1.46, "below_conduction_band_eV": 1.35}, {"charges": "0/-1", "above_valence_band_eV": 2.68, "below_conduction_band_eV": 0.13}, {"charges": "-1/-2", "above_valence_band_eV": 2.75, "below_conduction_band_eV": 0.06}], "formation_energy_with_fermi_level_at_valence_band_top_eV": {"+2": -1.55, "+1": 0.06, "0": 1.38, "-1": 4.06, "-2": 6.8}, "formation_energy_with_fermi_level_in_mid_gap_eV": 1.26, "growth_for_these_energies": {"favours_the_defect": "most", "chemical_potentials_from_elements_at_0_K_eV": {"O": -2.48}, "in_equilibrium_with": ["elemental Bi", "solid Ba₄Sb₂O₉ (structure by analogy)"]}, "opposite_growth": {"chemical_potentials_from_elements_at_0_K_eV": {"O": -1.1}, "in_equilibrium_with": ["O₂ gas at 1000 K and 1 bar"], "adds_to_formation_energy_eV": 1.39}, "unpaired_electrons": {"+2": 0, "0": 0, "-1": 1, "-2": 0}, "capture_of_a_carrier": {"charge_before": 1, "captures": "electron", "zero_phonon_line_eV": 1.49, "relaxation_energy_eV": 0.84, "mean_phonon_energy_meV": 50, "huang_rhys_factor": 16.8, "classical_barrier_to_nonradiative_capture_eV": 0.13, "emission_peak_if_radiative_eV": 0.65, "emission_width_at_300_K_eV": 0.56}}, "structure": {"cell": {"a": 10.465, "b": 6.041, "c": 6.094, "beta": 125.32}, "sites": [["Ba", "4i", 0.2489, 0, 0.7459], ["Bi", "2a", 0, 0, 0], ["Sb", "2d", 0, 0.5, 0.5], ["O", "4i", 0.2692, 0, 0.2141], ["O", "8j", 0.0294, 0.2666, 0.2999]], "relaxed_in": "r²SCAN", "starting_structure": "a measured one from the Crystallography Open Database"}, "ground_state": {"method": "r²SCAN", "program": "our DFT code", "energy_above_hull_meV_per_atom": 0, "magnetic_order": "none"}, "notes_on_the_results": {"notes": ["Charges from +2 to −2 were calculated, in a supercell of 60 atoms whose images lie 10.5 Å apart. There, at one mean-value k-point, away from Γ, VASP relaxed 14 defect structures with PBEsol, and then, with r²SCAN, the best at each charge that the defect held. A relaxation stops, often at its first step in the second functional, once it is predicted to gain under 4 meV more in the first or 8 meV in the second, and that gain is counted. One that runs out of steps may have up to 50 meV left. The size correction (after Kumagai and Oba) uses a static permittivity of 28 to 32 by axis. Of two sites it is on the one that is lowest at a charge of +2, by 0.01 eV in PBEsol. Its other charges were started only there, and on another site its levels may differ.", "Aligned by the mean electrostatic potential, HSE06's valence-band top lies 0.41 eV below r²SCAN's, and its conduction-band bottom 0.14 eV above r²SCAN's, whose gap is 2.25 eV with the supercell's settings. These values leave out spin–orbit coupling, which narrows the ground state's gap by 0.26 eV. Unless it is said below, a deep level stays put while those edges move, so its depth changes by that edge's shift.", "The level (+2/0) takes more than one electron at once (negative U), and there the charge +1 lies 0.15 eV higher.", "At a charge of +2, its nearest Sb (at first 2.00 Å away) moves about 0.05 Å outwards, and its nearest Bi (at first 2.32 Å away) moves about 0.05 Å inwards. At a charge of 0, its nearest Sb (at first 2.00 Å away) moves about 0.15 Å inwards, and its nearest Bi (at first 2.32 Å away) moves by under 0.05 Å on average. At a charge of −1, with one unpaired electron and 44% of the atoms' spin on one Bi, its nearest Sb (at first 2.00 Å away) moves about 0.1 Å inwards, and its nearest Bi (at first 2.32 Å away) moves about 0.15 Å inwards. At a charge of −2, its nearest Sb (at first 2.00 Å away) moves about 0.05 Å inwards, and its nearest Bi (at first 2.32 Å away) moves about 0.25 Å inwards.", "At a charge of +1 the defect can capture an electron from the conduction-band bottom, which frees 1.49 eV. The atoms then move, by 2.6 amu^½ Å in mass-weighted distance, and give 0.84 eV to phonons, so the emission peaks at 0.65 eV. Of that relaxation, 0.29 eV is the correction for the cell's size, mostly for the ions' polarisation beyond it. The motion and its forces are only those within the cell. By the forces that set off that motion, the phonons' mean energy is 50 meV, and so the Huang–Rhys factor is 17. That makes the band 0.48 eV wide at half its height in the cold, and 0.56 eV at 300 K. The two states' parabolas cross 0.13 eV up, which is the classical barrier to capture without light. Any error in HSE06's gap passes into these energies. This capture is at the level (+1/0), 1.32 eV above the valence-band top and 1.49 eV below the conduction-band bottom. That isn't among the levels above, since the state at a charge of +1 misses being stable by 0.15 eV where it comes nearest. In that state, with one unpaired electron and 65% of the atoms' spin on one Sb and four O, its nearest Sb (at first 2.00 Å away) moves about 0.05 Å inwards, and its nearest Bi (at first 2.32 Å away) moves about 0.05 Å inwards. Stiff modes rule the phonons' mean energy, so the Huang–Rhys factor is a lower bound. In our tests in GaN, this method's emission peaks were 0.15 to 0.9 eV too low.", "That near the conduction-band bottom, and at so high a charge, (−1/−2) may not lie in the gap at all, given the error of the correction for the cell's size.", "O₂ is taken as no richer than at 1000 K and 1 bar, and all else is at 0 K. With the Fermi level less than 0.78 eV above the valence-band top its energy is below zero, so it would form until it had pushed the Fermi level back.", "The level (0/−1) lies inside r²SCAN's own conduction band, and would leave the gap if it moved with that edge to HSE06's. The level (−1/−2) lies inside r²SCAN's own conduction band, and would leave the gap if it moved with that edge to HSE06's. The charge −1 is stable by only 0.03 eV, which is within this method's error, so it may not be stable at all. In such a compound of Bi, HSE06's gap may be too wide as well as too narrow, and the levels' depths err with it. The edges' error also passes into the formation energies of charged states, and of those with a shallow or localised carrier.", "The remaining notes are on the crystal's structure and ground state.", "Without spin–orbit coupling, a wide gap in r²SCAN of an oxide of Bi is typically within about 10% of the measured edge of absorption."]}, "run_times": {"this_property": ["Our DFT code, r²SCAN single point (10 atoms, 4×4×4 k-mesh): 8 s on 4 vCPUs (AMD EPYC).", "Our DFT code, HSE06 single point with band energies (10 atoms, 4×4×4 k-mesh, bands at 3 k-points): 40 s on 16 vCPUs (AMD EPYC).", "Our DFT code, r²SCAN single point with band energies (10 atoms, 5×5×5 k-mesh, bands at 4 k-points): 10 s on 4 vCPUs (AMD EPYC).", "Our DFT code, r²SCAN DFPT Γ-point phonons, permittivity and Born charges with their ground state (10 atoms, 4×4×4 k-mesh, further k-points of its own for the field's response): 22 s on 16 vCPUs (AMD EPYC).", "pydefect, finite-size charge corrections, 16 runs: 2 to 3 s each on 4 vCPUs (AMD EPYC), summing to 43 s.", "Its runs, timed or not, include those on the perfect crystal, and any on an element, but not those behind its hull of competing phases."]}}